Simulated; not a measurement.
{"formula": "KPbTbBr6", "space_group": "P-31c", "property": "effective masses", "method": {"name": "r²SCAN+rVV10 without spin–orbit coupling or phonons, as the bare bands' conductivity masses, averaged over each edge's carriers at 300 K", "program": "Our DFT code and BoltzTraP2 26.3.1"}, "notes": ["A carrier's mass is the harmonic mean over directions.", "The distance to the next band is the least at one k-point, among the states within 0.1 eV of the edge.", "Spin–orbit coupling on its heavy atoms can change the masses markedly.", "Real 4f levels, which are left out, can lie within the gap, and then take the place of a band edge.", "Coordinates of k are in the reciprocal axes of the conventional cell.", "The remaining notes are on the crystal's structure and ground state.", "Tb is calculated as trivalent, with its 4f electrons held in the core, so their moment and levels are left out. Its PAW file is pslibrary's, regenerated with an added f projector that was set by agreement with VASP.", "The gap in r²SCAN+rVV10 is usually too narrow, but the 4f levels that are left out, above all Pr's and Tb's, can really lie inside a wide gap, and make the real one narrower still.", "With spin–orbit coupling a gap in r²SCAN+rVV10 is usually too narrow, so it needn't be nearer the real one than the gap without.", "The ground state's values with spin–orbit coupling are our DFT code's without it, plus the changes that VASP finds in r²SCAN, since our DFT code can't add it with our PAW files that hold 4f electrons in the core."], "caution": "Some of these results are doubtful; see the notes after them.", "values": {"electron_mass_mₑ": 4.4, "electron_masses_by_direction_mₑ": {"in the ab plane": 4.3, "along c": 4.7}, "electron_density_of_states_mass_mₑ": 4.8, "effective_density_of_conduction_states_at_300_K_per_cm3": 2.6e+20, "conduction_bottom_at": "Γ", "distance_to_the_next_conduction_band_eV": 0.0, "hole_mass_mₑ": 6.0, "hole_masses_by_direction_mₑ": {"in the ab plane": 5.7, "along c": 6.8}, "hole_density_of_states_mass_mₑ": 11, "effective_density_of_valence_states_at_300_K_per_cm3": 8.7e+20, "valence_top_at": "near k = (0.36, −0.18, 0.11)", "distance_to_the_next_valence_band_eV": 0.0}, "structure": {"cell": {"a": 7.546, "c": 13.395}, "sites": [["K", "2b", 0, 0, 0], ["Pb", "2c", "1/3", "2/3", 0.25], ["Tb", "2d", "2/3", "1/3", 0.25], ["Br", "12i", 0.0215, 0.374, 0.6282]], "relaxed_in": "r²SCAN+rVV10", "starting_structure": "a calculated one from the Alexandria database"}, "ground_state": {"method": "r²SCAN+rVV10", "program": "our DFT code", "energy_above_hull_meV_per_atom": 31, "magnetic_order_without_4f_moments": "none"}, "notes_on_the_results": {"notes": ["The remaining notes are on the crystal's structure and ground state.", "The ground state's band edges weren't searched for again with spin–orbit coupling, so its gap with that may be too wide."], "on_the_method": {"known_error": "We have no test on bands as narrow as its electrons' and holes', whose masses depend strongly on the functional, and whose real carriers often hop as small polarons."}}, "run_times": {"this_property": ["Our DFT code, r²SCAN+rVV10 single point with band energies, 5 runs (18 atoms, 18 k-points): from 8 s (bands at 12 k-points) to 66 s (bands at 320 k-points) on 16 vCPUs (Intel Xeon), summing to 3.3 min.", "Our DFT code, r²SCAN+rVV10 single point with band energies, 2 runs (18 atoms, 18 k-points): 19 s (bands at 1 k-point) and 21 s (bands at 3 k-points) on 4 vCPUs (Intel Xeon).", "BoltzTraP2, band interpolation and Boltzmann transport (18 atoms, 15 bands, 314 irreducible k-points): 12 s on 4 vCPUs (AMD EPYC).", "Together these used 57 vCPU-minutes."]}}